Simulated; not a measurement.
{"formula": "ScTiP2", "space_group": "R-3m", "property": "relaxed structure and formation energy", "method": {"name": "r²SCAN", "program": "dft", "known_error": "On compounds other than oxides and halides in our tests, it missed measured formation enthalpies by 0.06 eV per atom and volumes by 1.6% on average. Its competing phases and elements may have used any of our builds. Put on one zero, their energies agreed within 0.13 meV per atom in nine of ten, but about one magnetic run in fifty ended in another state."}, "notes": ["A learned potential took the relaxation's first steps, and DFT finished it. No distortion of lower symmetry was looked for, except any that an order of spins or orbitals brings, so the crystal may be unstable against one.", "The hull is built from a list of measured and predicted phases of these elements, in the same method. Most of those were relaxed by a learned potential and then loosely by DFT, which in a few left the potential's cell as it was.", "In our tests the cohesive energies of 22 transition metals missed by 0.4 eV per atom on average, and a compound carries its elements' errors in proportion.", "The states at the Fermi level are averaged over about 0.1 eV.", "The formation energy is relative to hcp Sc (ferromagnetic in r²SCAN, unlike the real metal; the moments lower that metal by about 40 meV per Sc atom), ω-Ti (lower in r²SCAN than its usual form) and black P (measured enthalpies usually start from red P or else from white P, which lies higher).", "Our list of phases has no other structure of this formula, so none was compared."], "structure": {"cell": {"a": 3.622, "c": 17.912}, "sites": [["Sc", "3a", 0, 0, 0], ["Ti", "3b", 0, 0, 0.5], ["P", "6c", 0, 0, 0.2452]], "relaxed_in": "r²SCAN", "before_relaxation": {"source": "a calculated one from the Alexandria database", "space_group": "R-3m", "cell": {"a": 3.616, "c": 17.937}, "sites": [["Sc", "3a", 0, 0, 0], ["Ti", "3b", 0, 0, 0.5], ["P", "6c", 0, 0, 0.2452]]}}, "values": {"formation_energy_eV_per_atom": -1.452, "energy_above_hull_meV_per_atom": 52, "cohesive_energy_eV_per_atom": 5.32, "band_gap_eV": 0.0, "states_at_fermi_level_per_eV_per_atom": 0.54, "unenhanced_sommerfeld_coefficient_mJ_per_K2_per_mol_of_atoms": 1.27, "density_g_per_cm3": 3.79, "volume_Å3_per_atom": 16.96, "magnetic_order": "none", "list_of_orders": [{"order": "parallel spins (0.2 μB on Ti)", "energy_meV_per_magnetic_atom": -1.5}, {"order": "no moments", "energy_meV_per_magnetic_atom": 0}], "dimensions_of_bonding": 3, "is_polar": false, "nearest_neighbours_Å": {"Ti–P": 2.52, "Sc–P": 2.62}, "neighbours": {"Sc": "6 P at 2.62 Å and 6 Sc at 3.62 Å [ScP₆ octahedron]", "Ti": "6 P at 2.52 Å [TiP₆ octahedron]", "P": "3 Ti at 2.52 Å and 3 Sc at 2.62 Å"}, "shortest_distances_of_other_pairs_Å": {"Ti–Ti": 3.62, "Sc–Ti": 3.64}, "lowest_mixture_of_other_formulas": [{"formula": "ScP", "space_group": "Fm-3m", "share_of_atoms": 0.5, "formation_energy_eV_per_atom": -1.693, "structure_is_from": "the Materials Project"}, {"formula": "TiP", "space_group": "P6_3/mmc", "share_of_atoms": 0.5, "formation_energy_eV_per_atom": -1.314, "structure_is_from": "the Materials Project"}], "energy_above_that_mixture_meV_per_atom": 52}, "notes_on_the_results": {"notes": ["Through its 6 P, Sc shares edges with 6 Sc and 6 Ti, and corners with 6 Ti. Through its 6 P, Ti shares edges with 6 Sc and 6 Ti, and corners with 6 Sc.", "This is the lowest state found from six collinear starts. The list's distances and energies, per Ti, are from rougher runs with fewer k-points, on the structure relaxed from parallel spins. With the two compared states relaxed and with the full k-points, the lowest of them loses its moments."]}, "run_times": {"relaxation_and_ground_state": ["The learned potential PET-MAD, first guess at the structure, which DFT may not use (4 atoms): 10 s on 4 vCPUs (Intel Xeon).", "r²SCAN single point, 9 runs: from 5 s (4 atoms, 500 k-points, light settings) to 29 s (8 atoms, 256 k-points, spin-polarised, light settings) on 4 vCPUs (AMD EPYC), summing to 1.8 min.", "r²SCAN single point, 2 runs (8 atoms, 2,000 k-points, spin-polarised): 13 to 15 s each on 16 vCPUs (AMD EPYC).", "r²SCAN relaxation (4 atoms, 500 k-points, 5 steps): 7 s on 4 vCPUs (AMD EPYC).", "r²SCAN relaxation, 2 runs (4 atoms, 4 steps): 8 s (2,916 k-points) and 11 s (4,000 k-points) on 16 vCPUs (AMD EPYC).", "r²SCAN single point with band energies (4 atoms, 864 k-points, bands at 300 k-points): 8 s on 4 vCPUs (AMD EPYC).", "Together these used 21 vCPU-minutes."]}}